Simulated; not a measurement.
{"series": "Core levels after adsorption of SiHx on Ir(111), with a quarter layer of O in fcc hollows (2×2)", "what_changes": "the number of H", "about": "These values are gathered from the members' own records, and the series may have further members that aren't given here. A pair of members is compared in the methods that have both. The methods disagree on it if two put it in opposite orders, each by more than any stated margin, and it's otherwise too close to tell if one is within that margin. Signs are counted likewise. A percentage is null where the mean size is within the margin. Agreement between methods doesn't show that they're right.", "quantities": [{"quantity": "Si 2p3/2 binding energy from the Fermi level, in eV", "methods_and_checks": ["Plane-wave PAW DFT in VASP 6.6.1, as the difference of total energies with and without a core hole, corrected on a surface for the hole's periodic images. Each functional takes the same structure, which r²SCAN+rVV10 in our DFT code relaxed, mostly from a learned potential's proposal. Each element's binding energies are tied to one measured line, so the functionals' agreement on their size shows little, and it's their changes between members that test them. The runs have a frozen core, and on our test molecules r²SCAN's 2p shifts of Al, Si, P and S were on average 6 to 7% larger than all-electron PySCF's, by up to 0.6 eV, and some metals' were off by as large a share or more. A small shift whose initial- and final-state parts nearly cancel can be off by a larger one. A member with unlike atoms of an element gives the sort that its note names. Unless the quantity names an element, that atom can be of another element from one member to the next, as the one that binds comes first. Outside metals each face has its own zero, its vacuum level, so a change of binding energy between faces includes that of their potentials, and spectra wouldn't show it as it stands. Members can differ in their site and coverage, and their own records have the known errors."], "members": [{"member": "SiH2", "note": "2p3/2 of Si in SiH2, bonded to 2 H, and to O and Ir of the surface; its sort is unchecked against measurements", "r²SCAN": 99.44, "RPBE": 99.52, "PBEsol": 99.52}, {"member": "SiH3", "note": "2p3/2 of Si in SiH3, bonded to 3 H, and to Ir of the surface; its sort is unchecked against measurements", "r²SCAN": 98.63, "RPBE": 98.77, "PBEsol": 98.74}], "agreement": {"margin": 0.1, "all methods": {"on_each_member's_sign": {"agree": 2, "disagree": 0}, "on_each_pair's_order": {"agree": 1, "disagree": 0}}, "RPBE against r²SCAN": {"on_each_member's_sign": {"agree": 2, "disagree": 0}, "on_each_pair's_order": {"agree": 1, "disagree": 0}, "mean_difference": 0.11, "mean_absolute_difference_as_percent_of_the_mean_size": 0.1, "mean_absolute_difference_in_changes_between_members_as_percent_of_their_mean_size": 7.4}, "PBEsol against r²SCAN": {"on_each_member's_sign": {"agree": 2, "disagree": 0}, "on_each_pair's_order": {"agree": 1, "disagree": 0}, "mean_difference": 0.095, "mean_absolute_difference_as_percent_of_the_mean_size": 0.1, "mean_absolute_difference_in_changes_between_members_as_percent_of_their_mean_size": 3.7}}}, {"quantity": "shift from the substrate's own line, of a surface atom that the species has changed, in eV", "methods_and_checks": ["Plane-wave PAW DFT in VASP 6.6.1, as the difference of total energies with and without a core hole, corrected on a surface for the hole's periodic images. Each functional takes the same structure, which r²SCAN+rVV10 in our DFT code relaxed, mostly from a learned potential's proposal. Each element's binding energies are tied to one measured line, so the functionals' agreement on their size shows little, and it's their changes between members that test them. The runs have a frozen core, and on our test molecules r²SCAN's 2p shifts of Al, Si, P and S were on average 6 to 7% larger than all-electron PySCF's, by up to 0.6 eV, and some metals' were off by as large a share or more. A small shift whose initial- and final-state parts nearly cancel can be off by a larger one. A member with unlike atoms of an element gives the sort that its note names. Unless the quantity names an element, that atom can be of another element from one member to the next, as the one that binds comes first. Outside metals each face has its own zero, its vacuum level, so a change of binding energy between faces includes that of their potentials, and spectra wouldn't show it as it stands. Members can differ in their site and coverage, and their own records have the known errors."], "members": [{"member": "SiH2", "note": "4f7/2 of surface Ir bonded to 9 Ir, and to Si of the species; its sort is unchecked against measurements", "r²SCAN": -0.53, "RPBE": -0.51, "PBEsol": -0.52}, {"member": "SiH3", "note": "4f7/2 of surface Ir bonded to 9 Ir, and to Si of the species; its sort is unchecked against measurements", "r²SCAN": -0.59, "RPBE": -0.57, "PBEsol": -0.58}], "agreement": {"margin": 0.1, "all methods": {"on_each_member's_sign": {"agree": 2, "disagree": 0}, "on_each_pair's_order": {"agree": 0, "disagree": 0, "too_close_to_tell": 1}}, "RPBE against r²SCAN": {"on_each_member's_sign": {"agree": 2, "disagree": 0}, "on_each_pair's_order": {"agree": 0, "disagree": 0, "too_close_to_tell": 1}, "mean_difference": 0.02, "mean_absolute_difference_as_percent_of_the_mean_size": 3.6, "mean_absolute_difference_in_changes_between_members_as_percent_of_their_mean_size": null}, "PBEsol against r²SCAN": {"on_each_member's_sign": {"agree": 2, "disagree": 0}, "on_each_pair's_order": {"agree": 0, "disagree": 0, "too_close_to_tell": 1}, "mean_difference": 0.01, "mean_absolute_difference_as_percent_of_the_mean_size": 1.8, "mean_absolute_difference_in_changes_between_members_as_percent_of_their_mean_size": null}}}]}